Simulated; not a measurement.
{"defect": "a vacancy of O", "place": "1.9 Å from the electrode's outer plane at interface 2", "stack": "monoclinic HfO₂(001) between TaN(001) electrodes", "series": ["A vacancy of O (3-fold in the interior), in a stack of monoclinic HfO₂(001) between TaN(001) electrodes, by its depth", "A vacancy of O at the interface, for monoclinic HfO₂ between electrodes, by the electrode", "A vacancy of O (4-fold in the interior), in a stack of monoclinic HfO₂(001) between TaN(001) electrodes, by its depth"], "model": "The clean cell has 310 atoms and an area of 132 Å², with sides of 11.5 and 11.6 Å. It repeats the electrode and the oxide with no vacuum, so it's a shorted capacitor with two interfaces, whose outer planes of metal are 19.0 Å apart. The electrode is 5 atomic planes of stoichiometric rock-salt TaN(001). It's strained by +3.4% and +2.0% in the plane, to fit the oxide, which has r²SCAN's lattice. The oxide has its exact formula, with no further oxygen for the electrode. From interface 1 to 2, its planes of 10 cations have 12, 18, 20, 20, 20, 19 and 11 O atoms before, between and after them. The electrode has drawn O outwards, so that the oxide's outer layers are rebuilt and have O vacancies of their own. The learned potential PET-MAD annealed its faces from 2200 K, with springs that kept the electrode whole and the layers from mixing. r²SCAN took the lowest of 2 such stacks, tried 28 local disturbances on it (none of the last round lowered it by over 0.06 eV), and relaxed its atoms and period. It is one model, and a real interface has many structures. ", "method": "Plane-wave PAW DFT, with waves that fade out about a cutoff of 510 eV and end at 561, a shifted 2×2×1 k-mesh and 0.2 eV of Gaussian smearing, extrapolated to none. The meta-GGA r²SCAN relaxed all the atoms. The screened hybrid HSE06, the meta-GGA LAK and the GGA PBEsol are single points on its structures. Each functional's last run had a search for lower electronic states, and a free spin unless a note says otherwise. A hybrid gives the oxide the widest gap of these, and is the least suited to the metal. The learned potential PET-MAD relaxed 8 starts at this site. r²SCAN relaxed 2 of the resulting forms. Before r²SCAN's lowest form was chosen, another learned potential relaxed 64 distortions of the best so far, and r²SCAN relaxed 2 of the new forms that it gave. The lattice is the clean stack's. Every formation energy includes r²SCAN's step to a 4×4×1 mesh, which is +0.02 eV. The oxide's band edges are its bulk's in the same functional, lined up by the potential at its inner atoms. The cell is neutral, so any charge on the defect comes from the electrodes, whose Fermi level sets it. Every value is for this cell's 7.5 × 10¹³ defects per cm², with no correction to a lone defect. Inside the oxide that density favours smaller charges, lowers a positive defect's levels and raises a negative one's. No value has vibrations or temperature.", "known_errors": "Against 10 measured barriers for electrons, in stacks with stoichiometric interfaces, HSE06 was 1.34 eV off on average (42% of their size), mostly too low. That failed our check, as it did no better between like cases than predicting no change. Against 8 measured barriers for electrons, in stacks with oxidised interfaces, HSE06 was 0.80 eV off on average (25% of their size), mostly too low. That failed our check, as it did no better between like cases than predicting no change. A defect's shift of the barrier had the measured sign in 9 of 9 cases in HSE06, as a median over sites, though 7 of those medians were under 0.1 eV. No formation energy or size of a shift was checked. Where this model's barriers differ from a real gate's, a defect inside the oxide can take another charge there, and its energy differs by about its charge times that. In r²SCAN, doubling the cell's area (at one k-point) lowered the formation energies of charged defects inside the oxide by 0.07 to 0.21 eV in HfO₂ (four cases, averaging 3.5% of their mean size) and by 0.4 to 0.5 eV in SiO₂ (three, 23%). It moved two in amorphous Al₂O₃ by −0.1 and +0.7 eV, the second of which had rebuilt the small cell's glass, and two at an interface by up to 0.06 eV. A harder search, from other random starts, agreed within 0.02 eV in 22 of 23 sampled cases, and lowered one O vacancy in a glass by 1.4 eV (23%). Both used only PET-MAD. Further starts from another learned potential lowered 5 of 50 cases by over 0.1 eV, by a median of 0.4 eV (19%) and up to 4.8, and the method says whether this case had those. No search annealed, so a lower form can still be missed, above all in a glass.", "notes": ["In r²SCAN N7 has left its site, in the electrode's outer plane at interface 2, for a place 1.8 Å away and 1.5 Å from the electrode's outer plane at interface 2. So the values are of the defect together with that rearrangement.", "The clean oxide has filled states of its own in its gap, 0.5 eV under the Fermi level in r²SCAN.", "In HSE06, LAK and r²SCAN the program warned that some Bader basins are unstable, as they can be in a metal, so those atoms' charges are less sure."], "conventions": "A formation energy exchanges atoms with O₂ molecules. Edges and peaks count from the Fermi level, and the near atoms' places from the defect, with z rising through the oxide from interface 1 to 2. The barrier runs from the Fermi level to the oxide's conduction edge. The bands' shift fades towards a far electrode because the two are shorted. The barrier's shift follows that of the bands back to the nearer interface, and a positive one raises the electrode's effective work function. A peak is one in the density of Kohn–Sham states on the oxide's atoms near the defect, between −5 and +2.8 eV, and isn't a charge transition level. An orbital of both spins that lay wholly on those atoms would count as two states. The energy of moving this site's O atom elsewhere is the vacancy's formation energy plus that of the O in its new place, in a separate cell with r²SCAN's structure, so the two don't interact. A negative scavenging energy means that the electrode's interior would take it. An O that is added at the interface often takes another's site and pushes that one along it or into the oxide, so its energy depends on this model's structure.", "the_site_in_the_clean_stack_in_r²SCAN": [{"atom": "O308", "bonds_angstrom": ["Hf 1.93", "Ta 2.06", "Hf 2.14"], "bader_charge": -1.35}], "formation_energy_eV": {"HSE06": 4.32, "LAK": 3.96, "r²SCAN": 4.62, "PBEsol": 5.0}, "scavenging_energies_eV": {"between the electrode's inner atoms": {"HSE06": 2.26, "LAK": 1.83, "r²SCAN": 2.31, "PBEsol": 2.9}, "in a vacancy of N that the electrode already has": {"HSE06": 1.85, "LAK": 1.77, "r²SCAN": 1.9, "PBEsol": 2.27}}, "moving_its_O_to_the_nearer_interface_eV": {"HSE06": -1.35, "LAK": -1.86, "r²SCAN": -1.36, "PBEsol": -0.74}, "electron_barrier_of_the_clean_interface_eV": {"HSE06": 0.71, "LAK": 0.48, "r²SCAN": 0.44, "PBEsol": 0.3}, "shift_of_that_barrier_eV": {"HSE06": -0.08, "LAK": -0.06, "r²SCAN": -0.06, "PBEsol": -0.05}, "agreement_of_the_functionals": {"formation_energy": "the same sign in all, with a spread of 1.04 eV, or 23% of its mean size", "shift_of_the_barrier": "the same sign in all, with a spread of 0.03 eV, or 48% of its mean size"}, "relaxed_structure": {"r²SCAN": {"bonds_angstrom": {"Hf293": {"O303": 1.9, "O287": 2.03, "O284": 2.15, "N7": 2.15, "O273": 2.19, "O278": 2.27}, "Ta26": {"N7": 2.06, "N11": 2.13, "N51": 2.15, "N1": 2.25, "N23": 2.38}, "Hf299": {"O304": 1.98, "O289": 2.09, "N7": 2.1, "O278": 2.2, "O283": 2.43, "O302": 2.68}}, "distances_across_the_vacancy_angstrom": {"Hf293–Hf299": {"now": 3.19, "clean": 3.27}, "Ta26–Hf299": {"now": 4.06, "clean": 3.6}, "Hf293–Ta26": {"now": 3.37, "clean": 3.67}}, "new_bonds_between_host_atoms_angstrom": {"N7–Hf293": 2.15, "O283–Hf299": 2.43}, "broken_bonds_angstrom": {"N7–Ta12": 3.64, "N7–Ta41": 3.65}, "largest_move_of_a_host_atom_angstrom": {"within 5 Å": 1.83, "beyond": 0.31}, "near_atoms_angstrom": {"N7": [0.04, 0.7, 0.35], "Hf293": [0.37, -0.52, -1.38], "Ta26": [0.12, -0.56, 1.98], "O303": [0.5, -2.34, -0.83], "Hf299": [-0.47, 2.47, -0.65], "O284": [-1.59, -0.81, -2.22], "O278": [-0.16, 1.36, -2.53], "O287": [2.33, -0.14, -1.69], "N1": [-2.1, -0.88, 1.8], "N23": [2.42, 0.01, 1.8], "O289": [-2.44, 1.77, -0.48], "Ta19": [-2.14, 1.54, 1.67], "Ta25": [1.6, 2.1, 1.74], "N11": [0.61, -2.64, 1.89], "O302": [2.19, 2.54, -0.32], "Hf300": [-2.86, -2.0, -1.13], "O273": [0.7, -1.41, -3.36], "N51": [0.3, -0.39, 4.12], "O304": [-0.79, 4.34, -0.12], "O283": [0.69, 3.83, -2.29]}}}, "other_minima_without_the_electronic_search": {"r²SCAN": [{"eV_higher": 1.25}]}, "electrons": {"HSE06": {"oxide_edges_nearest_the_defect_in_the_clean_stack_eV": {"valence": -4.97, "conduction": 0.71}, "those_edges_as_the_layer_of_defects_shifts_them_eV": {"valence": -5.02, "conduction": 0.66}, "peaks_that_it_adds_in_that_gap": [{"eV": -4.36, "state": "filled", "states_on_the_near_atoms": 0.7, "mostly_on": ["O303", "O289"]}], "bader_electrons_gained_by_the_electrode": 0.95, "bader_charges": {"Hf293": 2.62, "Ta26": 1.91, "Hf299": 2.33}, "their_changes_from_the_clean_stack": {"Hf293": -0.06, "Ta26": -0.12, "Hf299": -0.19}, "spin_on_the_near_atoms_muB": 0.0, "shift_of_the_oxide's_bands_eV_by_distance_from_that_interface": {"5 Å": -0.05, "7 Å": -0.07, "10 Å": -0.06, "12 Å": -0.05, "15 Å": -0.05}}, "LAK": {"oxide_edges_nearest_the_defect_in_the_clean_stack_eV": {"valence": -4.32, "conduction": 0.48}, "those_edges_as_the_layer_of_defects_shifts_them_eV": {"valence": -4.37, "conduction": 0.44}, "peaks_that_it_adds_in_that_gap": [{"eV": -3.84, "state": "filled", "states_on_the_near_atoms": 0.9, "mostly_on": ["O303", "O289"]}], "bader_electrons_gained_by_the_electrode": 0.96, "bader_charges": {"Hf293": 2.64, "Ta26": 1.99, "Hf299": 2.35}, "their_changes_from_the_clean_stack": {"Hf293": -0.06, "Ta26": -0.1, "Hf299": -0.18}, "spin_on_the_near_atoms_muB": 0.02, "shift_of_the_oxide's_bands_eV_by_distance_from_that_interface": {"5 Å": -0.05, "7 Å": -0.06, "10 Å": -0.05, "12 Å": -0.04, "15 Å": -0.04}}, "r²SCAN": {"oxide_edges_nearest_the_defect_in_the_clean_stack_eV": {"valence": -4.14, "conduction": 0.44}, "those_edges_as_the_layer_of_defects_shifts_them_eV": {"valence": -4.19, "conduction": 0.4}, "peaks_that_it_adds_in_that_gap": [{"eV": -3.68, "state": "filled", "states_on_the_near_atoms": 0.6, "mostly_on": ["O303", "O289", "O302"]}], "bader_electrons_gained_by_the_electrode": 0.94, "bader_charges": {"Hf293": 2.58, "Ta26": 1.88, "Hf299": 2.28}, "their_changes_from_the_clean_stack": {"Hf293": -0.06, "Ta26": -0.13, "Hf299": -0.19}, "spin_on_the_near_atoms_muB": 0.0, "shift_of_the_oxide's_bands_eV_by_distance_from_that_interface": {"5 Å": -0.04, "7 Å": -0.06, "10 Å": -0.05, "12 Å": -0.04, "15 Å": -0.04}}, "PBEsol": {"oxide_edges_nearest_the_defect_in_the_clean_stack_eV": {"valence": -3.67, "conduction": 0.3}, "those_edges_as_the_layer_of_defects_shifts_them_eV": {"valence": -3.7, "conduction": 0.27}, "peaks_that_it_adds_in_that_gap": [{"eV": -3.3, "state": "filled", "states_on_the_near_atoms": 0.6, "mostly_on": ["O303", "O289", "O302"]}], "bader_electrons_gained_by_the_electrode": 0.88, "bader_charges": {"Hf293": 2.46, "Ta26": 1.75, "Hf299": 2.17}, "their_changes_from_the_clean_stack": {"Hf293": -0.06, "Ta26": -0.15, "Hf299": -0.19}, "spin_on_the_near_atoms_muB": 0.0, "shift_of_the_oxide's_bands_eV_by_distance_from_that_interface": {"5 Å": -0.03, "7 Å": -0.05, "10 Å": -0.04, "12 Å": -0.03, "15 Å": -0.03}}}, "run_times": ["search of the defect's forms with the learned potential PET-MAD, 5 runs (309 to 311 atoms): 234 to 1,185 s each on 16 vCPUs (AMD EPYC).", "relaxation with r²SCAN (310 atoms): 14 s on one H200.", "single point with r²SCAN, 12 runs (309 to 311 atoms): 498 to 3,024 s each on 32 vCPUs (AMD EPYC, Intel Xeon).", "relaxation with r²SCAN, 25 runs (309 to 311 atoms): 378 to 1,261 s each on 32 vCPUs (AMD EPYC, Intel Xeon).", "relaxations with a learned potential, and not DFT, 5 runs (309 to 311 atoms): 14 to 28 s each on one shared H100.", "single point with HSE06, 6 runs (309 to 311 atoms): 318 to 397 s each on one H200.", "single point with LAK, 6 runs (309 to 311 atoms): 2,741 to 7,977 s each on 32 vCPUs (AMD EPYC, Intel Xeon).", "single point with PBEsol, 6 runs (309 to 311 atoms): 1,035 to 1,764 s each on 32 vCPUs (AMD EPYC, Intel Xeon).", "survey of an interstitial's places with the learned potential PET-MAD, 2 runs (311 atoms): 226 to 374 s each on 16 vCPUs (AMD EPYC, Intel Xeon)."]}